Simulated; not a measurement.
{"formula": "IrPdAs", "space_group": "P4/nmm", "property": "Bader charges", "method": {"name": "r²SCAN, with Bader's analysis of the density", "program": "our DFT code", "known_error": "In our tests on over 100 crystals, our DFT code's and VASP's mean charges of an element differed by 0.01 e in the median, and by about 0.3 e at most, in perchlorates, where our DFT code's match a calculation with all the electrons."}, "notes": ["A Bader charge is not an oxidation state: in a salt it's usually smaller, and in an alloy it also counts how the atoms share the space.", "Our own script averages the atoms' charges, and gives any maximum of the density on a bond between two like atoms of a non-metal or metalloid to those atoms.", "Electrons between the atoms, as in an electride, count as an atom's unless the density has a maximum there.", "The values leave out spin–orbit coupling."], "values": {"mean_charges_e": {"Ir": -0.32, "Pd": 0.03, "As": 0.29}, "mean_basin_volumes_Å3": {"Ir": 16.3, "Pd": 17.3, "As": 14.2}}, "structure": {"origin_choice": 2, "cell": {"a": 3.946, "c": 6.147}, "sites": [["Ir", "2a", 0.75, 0.25, 0], ["Pd", "2c", 0.25, 0.25, 0.3702], ["As", "2c", 0.25, 0.25, 0.7586]], "relaxed_in": "r²SCAN", "starting_structure": "a calculated one from the Alexandria database"}, "ground_state": {"method": "r²SCAN", "program": "our DFT code", "energy_above_hull_meV_per_atom": 74, "magnetic_order": "none"}, "run_times": {"this_property": ["Our DFT code, r²SCAN single point with Bader charges (6 atoms, 968 k-points): 16 s on 4 vCPUs (AMD EPYC)."]}}